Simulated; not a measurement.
{"formula": "BeF2", "space_group": "P4_12_12", "property": "elastic stiffness", "method": {"name": "r²SCAN, from the stresses under strains of about 1% with the atoms relaxed, at 0 K", "program": "dft", "known_error": "In our tests of r²SCAN on semiconductors and insulators without moments, the bulk modulus was typically 6% from the measured one (167 crystals), and the shear modulus 4%, mostly too high (57)."}, "notes": ["The constants are the independent ones, in Voigt's notation, with x along a and y in the plane of a and b.", "The first three moduli are a polycrystal's, as Hill's means of Reuss's and Voigt's bounds, and they give the sound speeds and the Debye temperature. The hydrostatic bulk modulus is a single crystal's, in the limit of zero pressure. The minimum conductivity is Cahill's estimate of what vibrations alone would carry in the same solid fully disordered, at high temperature, and isn't the crystal's.", "An elastically stable crystal can still have unstable vibrations.", "The remaining notes are on the crystal's structure and ground state.", "The gap of a halide in r²SCAN is typically 25 to 35% too narrow, by our tests."], "caution": "The crystal's structure or ground state is in some doubt; see the notes after the results.", "structure": {"cell": {"a": 4.695, "c": 6.354}, "sites": [["Be", "4a", 0.1845, 0.1845, 0], ["F", "8b", 0.132, 0.7669, 0.4431]], "relaxed_in": "r²SCAN", "starting_structure": "a calculated one from the Materials Cloud three-dimensional crystals database, as copied in the data set Massive Atomic Diversity"}, "values": {"bulk_modulus_GPa": 9.2, "shear_modulus_GPa": 23.3, "young_modulus_GPa": 38.0, "poisson_ratio": -0.18, "elastically_stable": true, "elastic_constants_GPa": {"C11": 36.6, "C12": 6.4, "C13": -5.6, "C33": 24.7, "C44": 38.8, "C66": 16.2}, "density_g_per_cm3": 2.23, "hydrostatic_bulk_modulus_GPa": 8.7, "bulk_modulus_bounds_GPa": [8.7, 9.8], "shear_modulus_bounds_GPa": [21.0, 25.6], "universal_anisotropy_index": 1.2, "bulk_over_shear_modulus": 0.4, "young_moduli_along_x_y_z_GPa": [34.6, 34.6, 23.2], "linear_compressibilities_along_x_y_z_per_TPa": [30.3, 30.3, 54.2], "longitudinal_sound_speed_km_per_s": 4.25, "transverse_sound_speed_km_per_s": 3.23, "mean_sound_speed_km_per_s": 3.46, "debye_temperature_K": 455, "minimum_lattice_thermal_conductivity_W_per_m_K": 1.2}, "measured": ["Measured on BeF2 (amorphous): Debye temperature 390 K (low-temperature limit).", "Measured on BeF2 (amorphous): Poisson's ratio 0.147 (298 K).", "Measured on BeF2 (amorphous): bulk modulus 19 GPa (adiabatic).", "Measured on BeF2 (amorphous): density 1.986 g/cm³ (298 K).", "Measured on BeF2 (amorphous, glass): density 1.99 g/cm³."], "ground_state": {"method": "r²SCAN", "program": "dft", "energy_above_hull_meV_per_atom": 6, "magnetic_order": "none"}, "notes_on_the_results": {"notes": ["The remaining notes are on the crystal's structure and ground state.", "The crystal lies 6 meV per atom above another structure of this formula, a measured one (COD 4324085) in space group P3_121."]}, "run_times": {"this_property": ["r²SCAN relaxation in a fixed cell for the elastic constants, 4 runs (12 atoms, 150 k-points): from 8 s (4 steps) to 13 s (6 steps) on 16 vCPUs (AMD EPYC), summing to 42 s.", "r²SCAN relaxation in a fixed cell for the elastic constants (12 atoms, 150 k-points, 1 step): 10 s on 4 vCPUs (AMD EPYC).", "Together these used 12 vCPU-minutes."]}}